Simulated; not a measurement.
{"formula": "Ca2WO5", "space_group": "C2", "property": "Seebeck coefficient against doping and temperature", "of": {"carriers": "holes"}, "method": {"name": "Boltzmann equation at a constant relaxation time, on r²SCAN's bands with spin–orbit coupling", "program": "The DFT code and BoltzTraP2 26.3.1", "known_error": "In our only tests with gaps over 1 eV in r²SCAN, on three oxides and TiCoSb, whose gaps reach 2.2 eV, it fell short of all 14 measured coefficients, typically by a third."}, "notes": ["BoltzTraP2 interpolated the bands from 261 k-points that symmetry leaves distinct, and misses further points near the edges by about 1 meV.", "Each mass is that of one parabolic band with as many holes and the same conductivity or Seebeck coefficient.", "The values without an axis are for grains of all orientations side by side. In so low a symmetry the axes are the conductivity's principal ones, which are found anew at each doping and temperature.", "While one sign of carrier conducts, the coefficient depends on how the relaxation time changes with energy, and not on its length. The second set of values has scattering in proportion to the density of states, which in doped crystals missed measurements by more, nearly always falling short, and sometimes had the wrong sign.", "Doping only moves the Fermi level in the static crystal's bands, which is crude at 10²¹ per cm³. Phonon drag and polarons are left out, and whether the crystal can be so doped or so heated isn't calculated.", "The remaining notes are on the crystal's structure and ground state.", "In a wide-gap oxide of Ti, V, Nb, Ta, Mo or W, the gap in r²SCAN is typically 0 to 15% below the measured edge of absorption, by our tests."], "caution": "Some of these results are doubtful; see the notes after them.", "values": {"net_doping_per_cm3": [1e+18, 1e+19, 1e+20, 1e+21], "seebeck_coefficient_microvolt_per_K": {"300 K": [686, 488, 294, 125], "600 K": [777, 579, 381, 191], "900 K": [819, 621, 423, 227]}, "seebeck_coefficient_with_scattering_by_density_of_states_microvolt_per_K": {"300 K": [623, 425, 232, 72], "600 K": [717, 518, 322, 138], "900 K": [770, 572, 374, 183]}, "seebeck_coefficient_by_axis_microvolt_per_K": {"best conducting": {"300 K": [688, 490, 295, 126], "600 K": [773, 575, 377, 185], "900 K": [809, 611, 413, 216]}, "second": {"300 K": [678, 480, 285, 114], "600 K": [760, 562, 364, 173], "900 K": [799, 600, 402, 206]}, "third": {"300 K": [694, 496, 303, 154], "600 K": [859, 661, 465, 282], "900 K": [912, 714, 516, 319]}}, "conductivity_over_relaxation_time_1e18_per_ohm_m_s": {"300 K": [0.01, 0.1, 1.0, 9.6], "600 K": [0.0088, 0.088, 0.87, 8.1], "900 K": [0.0072, 0.072, 0.71, 6.7]}, "conductivity_over_relaxation_time_by_axis_1e18_per_ohm_m_s": {"best conducting": {"300 K": [0.024, 0.24, 2.4, 23], "600 K": [0.02, 0.2, 2.0, 19], "900 K": [0.016, 0.16, 1.6, 15]}, "second": {"300 K": [0.0056, 0.056, 0.56, 4.9], "600 K": [0.0043, 0.043, 0.42, 3.8], "900 K": [0.0032, 0.032, 0.32, 2.9]}, "third": {"300 K": [0.0016, 0.016, 0.16, 1.5], "600 K": [0.0019, 0.019, 0.19, 2.1], "900 K": [0.0024, 0.024, 0.24, 2.5]}}, "fermi_level_below_the_valence_band_top_eV": {"300 K": [-0.14, -0.08, -0.02, 0.07], "600 K": [-0.34, -0.22, -0.1, 0.03], "900 K": [-0.57, -0.39, -0.21, -0.02]}, "conductivity_mass_in_electron_masses": {"300 K": [2.7, 2.7, 2.7, 2.9], "600 K": [3.2, 3.2, 3.2, 3.5], "900 K": [3.9, 3.9, 3.9, 4.2]}, "seebeck_mass_in_electron_masses": {"300 K": [4.5, 4.5, 4.5, 4.8], "600 K": [4.5, 4.5, 4.5, 4.5], "900 K": [4.2, 4.2, 4.1, 4.0]}, "highest_power_factor_over_relaxation_time_1e10_W_per_m_K2_s": {"300 K": 15, "600 K": 30, "900 K": 35}, "doping_at_that_power_factor_per_cm3": {"300 K": 9e+20, "600 K": 1e+21, "900 K": 1e+21}, "seebeck_coefficient_at_that_power_factor_microvolt_per_K": {"300 K": 130, "600 K": 191, "900 K": 227}, "gap_of_these_bands_eV": 3.86}, "structure": {"cell": {"a": 10.57, "b": 4.236, "c": 6.498, "beta": 124.25}, "sites": [["Ca", "4c", 0.1922, 0, 0.7394], ["W", "2a", 0, 0.0603, 0], ["O", "2a", 0, 0.4826, 0], ["O", "4c", 0.0452, 0.9809, 0.3191], ["O", "4c", 0.2107, -0.0008, 0.125]], "relaxed_in": "r²SCAN", "starting_structure": "a calculated one from the Alexandria database"}, "ground_state": {"method": "r²SCAN", "program": "dft", "energy_above_hull_meV_per_atom": 71, "magnetic_order": "none"}, "notes_on_the_results": {"notes": ["The bands have a gap of 3.86 eV, against a gap of 3.95 eV without spin–orbit coupling.", "Within 0.3 eV of their top, the valence bands have maxima at the zone-boundary point k = (1, 0, −0.5) (one valley), at a point near k = (0.01, 0.49, 0) (2 valleys, 0.16 eV lower) and at a point near k = (0.52, 0.5, −0.31) (4 valleys, 0.29 eV lower). Here k is in the reciprocal axes of the conventional cell. Valleys with a barrier of under 15 meV between them count as one.", "The highest power factor is sought among the dopings of 10¹⁷ to 10²¹ per cm³ that give the coefficient the carriers' own sign, and leave the Fermi level within 0.5 eV of the gap. At 600 and 900 K it is still rising at one of those limits.", "The remaining notes are on the crystal's structure and ground state.", "Another structure of this formula, one from the Materials Project in space group P2_1/c, lies 29 meV per atom below the crystal."]}, "run_times": {"this_property": ["r²SCAN+SOC single point with band energies, 2 runs (8 atoms, 72 k-points): 17 s (bands at 106 k-points) and 26 s (bands at 195 k-points) on 16 vCPUs (AMD EPYC).", "BoltzTraP2, band interpolation and Boltzmann transport (8 atoms, 18 bands, 261 irreducible k-points): 9 s on 4 vCPUs (AMD EPYC).", "BoltzTraP2, band interpolation and search for valleys (8 atoms, 18 bands, 261 irreducible k-points): 3 s on 4 vCPUs (AMD EPYC).", "Together these used 12 vCPU-minutes."]}}